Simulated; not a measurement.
{"formula": "Ba2MnPd4As3", "space_group": "P-4m2", "property": "magnetic ground state among collinear orders", "method": {"name": "r²SCAN", "program": "dft", "known_error": "On metals of V to Ni other than oxides and halides in our tests, it told rightly whether a magnet has a net moment or is an antiferromagnet in 82 of 96, made strong magnets' net moments 14% too large on average, and gave moments to 13 of 22 that have no magnetic order. Its competing phases and elements may have used any of our builds. Put on one zero, their energies agreed within 0.13 meV per atom in nine of ten, but about one magnetic run in fifty ended in another state."}, "notes": ["The moments are spins alone, and a site's is that within a sphere whose radius is about 0.4 of its atom's shortest bond.", "Plain r²SCAN's moments in the antiferromagnetic metals that we tested were about right where the measured ones are large, but 1 to 2 μB too high where those are about 2 μB or less. Plain r²SCAN also gives moments, small or large, to many metals that have no magnetic order."], "caution": "Some of these results are doubtful; see the notes after them.", "values": {"magnetic_order": "antiferromagnetic", "kind_of_order_is_decided_in_this_method": true, "net_moment_μB_per_formula_unit": 0.0, "site_moments_μB": {"Mn": [4.18, -4.18]}, "list_of_orders": [{"order": "the ground state's order (spins opposed in all of the Mn–Mn pairs at 4.48 Å and all at 10.50 Å)", "energy_meV_per_magnetic_atom": -55}, {"order": "spins opposed in all of the Mn–Mn pairs at 4.48 Å and none at 10.50 Å", "energy_meV_per_magnetic_atom": -54}, {"order": "spins opposed in half of the Mn–Mn pairs at 4.48 Å and all at 10.50 Å", "energy_meV_per_magnetic_atom": -21}, {"order": "spins opposed in half of the Mn–Mn pairs at 4.48 Å and none at 10.50 Å", "energy_meV_per_magnetic_atom": -16.0}, {"order": "parallel spins", "energy_meV_per_magnetic_atom": 0}]}, "structure": {"cell": {"a": 4.492, "c": 10.441}, "sites": [["Ba", "2g", 0, 0.5, 0.2552], ["Mn", "1a", 0, 0, 0], ["Pd", "1c", 0.5, 0.5, 0.5], ["Pd", "1d", 0, 0, 0.5], ["Pd", "2g", 0, 0.5, 0.8763], ["As", "1b", 0.5, 0.5, 0], ["As", "2g", 0, 0.5, 0.6241]], "relaxed_in": "r²SCAN", "starting_structure": "a calculated one from the Alexandria database"}, "ground_state": {"method": "r²SCAN", "program": "dft", "energy_above_hull_meV_per_atom": 92}, "notes_on_the_results": {"notes": ["By their coarse meshes of k-points, the list's energies can be several meV off.", "Spins are opposed in all of the Mn–Mn pairs at 4.49 Å and in none at 6.35 Å. The spins form alternating (111) layers, 3.0 Å apart.", "This is the lowest state found from six collinear starts. The list's distances and energies, per Mn, are from rougher runs with fewer k-points, on the structure relaxed from parallel spins. With the two compared states relaxed and with the full k-points, this state lies 57 meV per Mn below parallel spins. The list leaves out further states, from −0.9 up."]}}